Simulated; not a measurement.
{"material": "amorphous B₃₅Si₃₃Al₃₂ oxynitride with 38% N", "family": "silicate glasses and oxynitrides", "design": {"base": "Si", "second": "Al", "second_percent": 32, "third": "B", "third_percent": 35, "fourth": null, "fourth_percent": 0, "nitrogen": 38}, "nominal_atomic_percent": {"Al": 13.34, "B": 14.59, "N": 22.16, "O": 36.16, "Si": 13.75}, "method": "One cell of this glass, which learned potentials quenched from the melt and DFT then relaxed. One cell's values scatter about the glass's. Springs kept the hot anions from pairing. So fast a quench leaves more disorder than a real glass has, and the composition may really crystallise or unmix. VASP then calculated the cells in r²SCAN+rVV10 at one k-point, without spin. A cell counts as relaxed if no force is over 0.15 eV/Å. A learned potential proposes how the ions follow a strain or a field, and directions in which it slides are pinned. That can leave one cell's modulus a fifth too high. The moduli are Voigt's averages, an upper bound. Neighbours are counted within 1.32 times the cation's usual distance to its three nearest anions, and their means are over the cations. The mean bond length averages each kind of bond's median. The formation energy is from the elements' crystals and molecules, whose runs had their own cutoff and k-meshes, with no correction. The electrons' responses are plain r²SCAN's. The spectrum is of independent electrons on a finer mesh, with the empty bands raised by HSE06's shift. Tauc's line is fitted where α is 30,000 to 200,000 per cm, and no gap is given where it ends well below the cells' lowest transitions. The index is at 633 nm, from ε∞ in a finite field, with that spectrum's dispersion.", "check_against_measurements": {"summary": "Against measurements on dense films and bulk glasses of oxides and oxynitrides, this method's mean error, and its root-mean-square error in a change, were: density 1% low and 5% (45 cases); Young's modulus 18% low and 21% (29 cases); index 1% high and 3% (34 cases); dielectric constant κ 3% low and 37% (76 cases); Tauc gap 13% low and 23% (31 cases, and 1 with no value). Over amorphous materials of all sorts, they were 1% high and 2% for 50 bond lengths, and 1% high and 13% for 53 coordination numbers. No formation energy or thermal conductivity was compared.", "properties": {"density": {"bar": "met", "least_change_taken_as_resolved": "12%"}, "Young's modulus": {"bar": "missed, with an error in a change of 21% (23% among films), against a bar of 11% and 64% for predicting no change", "least_change_taken_as_resolved": "26%"}, "refractive index": {"bar": "missed, with an error in a change of 4.1% among films, against a bar of 3.5% and 19% for predicting no change", "least_change_taken_as_resolved": "7%"}, "dielectric constant κ": {"bar": "missed, with an error in a change of 37% (45% among films), against a bar of 15% and 90% for predicting no change", "least_change_taken_as_resolved": "57%"}, "Tauc gap": {"bar": "missed, with an error in a change of 23%, against a bar of 9% and 39% for predicting no change", "least_change_taken_as_resolved": "26%"}, "mean bond length": {"bar": "missed, with an error in a change of 2.7% among films, against a bar of 2% and 22% for predicting no change", "least_change_taken_as_resolved": "4%"}, "mean coordination number": {"bar": "missed, with an error in a change of 13% (15% among films), against a bar of 10% and 69% for predicting no change", "least_change_taken_as_resolved": "17%"}}}, "caution": "Some of these results are doubtful; see the notes after them.", "atoms_in_the_cell": {"Al": 13, "B": 15, "N": 22, "O": 37, "Si": 14}, "density_g_per_cm3": 2.548, "youngs_modulus_gpa": 117.895, "mean_coordination": 3.69, "mean_bond_length_angstrom": 1.65, "formation_energy_ev_per_atom": -2.121, "bulk_modulus_gpa": 98.286, "shear_modulus_gpa": 45.341, "failures": [], "structure_from_the_learned_potential": {"cubic_cell_side_angstrom": 10.558, "positions_angstrom": {"Al": [[8.034, 8.394, 1.751], [5.424, 4.591, 5.333], [6.131, 0.146, 5.998], [8.624, 3.517, 1.986], [4.991, 0.096, 9.278], [2.866, 4.466, 4.632], [3.171, 7.502, 3.119], [4.069, 1.62, 3.781], [2.683, 0.983, 0.016], [6.821, 0.687, 2.821], [5.603, 4.708, 10.108], [0.689, 5.498, 9.242], [5.557, 3.588, 2.702]], "B": [[8.349, 5.938, 0.286], [5.092, 2.125, 1.063], [2.906, 9.298, 9.087], [1.625, 0.336, 2.722], [10.301, 9.309, 3.289], [9.422, 9.578, 7.751], [9.969, 7.278, 4.704], [7.167, 2.59, 4.594], [2.443, 7.038, 8.238], [5.726, 8.64, 2.631], [8.829, 7.531, 9.539], [0.969, 5.587, 3.876], [9.033, 6.123, 2.786], [0.938, 10.204, 6.316], [0.284, 3.387, 3.626]], "N": [[1.99, 4.182, 8.442], [4.277, 3.439, 4.052], [5.957, 0.559, 7.772], [3.093, 0.027, 9.075], [2.806, 7.996, 9.293], [2.287, 6.093, 3.875], [8.821, 0.311, 7.615], [5.447, 3.487, 0.89], [1.042, 4.138, 4.387], [6.682, 9.493, 2.34], [9.72, 9.108, 2.007], [8.747, 5.346, 1.623], [1.068, 6.754, 7.969], [6.009, 6.457, 5.506], [7.78, 2.661, 8.354], [5.3, 1.564, 2.407], [5.097, 7.549, 3.029], [10.159, 6.236, 3.655], [0.127, 9.32, 7.076], [6.847, 3.47, 5.684], [9.115, 8.267, 8.376], [7.743, 7.516, 0.037]], "O": [[7.406, 3.058, 3.289], [10.268, 3.968, 9.482], [1.641, 2.307, 10.409], [7.56, 4.939, 10.061], [7.382, 0.631, 10.016], [4.52, 0.332, 5.083], [8.283, 1.038, 1.96], [3.772, 4.443, 6.233], [0.703, 10.272, 3.482], [4.373, 8.572, 6.417], [10.075, 2.859, 2.779], [5.492, 9.139, 10.017], [8.642, 2.822, 0.301], [7.87, 7.076, 3.118], [3.483, 6.312, 7.815], [4.467, 1.296, 0.102], [9.903, 0.38, 10.525], [9.262, 2.685, 6.132], [1.533, 6.034, 0.12], [0.663, 8.597, 10.461], [9.972, 8.605, 4.408], [5.325, 6.414, 10.357], [2.269, 10.027, 6.25], [7.014, 1.178, 4.648], [9.502, 6.349, 9.886], [0.386, 1.882, 8.125], [9.868, 6.899, 5.992], [2.659, 7.987, 1.54], [6.072, 5.118, 3.406], [1.559, 0.066, 1.303], [3.057, 8.961, 4.043], [8.603, 4.787, 7.724], [6.75, 9.073, 5.821], [6.236, 7.535, 8.076], [2.506, 1.218, 3.154], [4.82, 4.203, 8.633], [0.368, 0.79, 5.829]], "Si": [[1.073, 2.973, 9.077], [8.566, 1.182, 0.412], [10.418, 7.665, 7.335], [8.042, 3.521, 6.865], [0.132, 9.794, 0.795], [6.07, 7.679, 9.713], [1.939, 7.562, 0.201], [9.957, 1.456, 6.926], [5.89, 7.856, 6.503], [3.485, 4.677, 7.864], [6.317, 6.625, 3.843], [7.439, 1.0, 8.395], [8.579, 3.886, 9.229], [3.537, 9.54, 5.423]]}}, "structure_relaxed_by_dft": {"cubic_cell_side_angstrom": 10.558, "positions_angstrom": {"Al": [[8.022, 8.39, 1.748], [5.427, 4.601, 5.314], [6.13, 0.153, 6.001], [8.612, 3.499, 1.985], [4.994, 0.11, 9.296], [2.866, 4.46, 4.638], [3.179, 7.5, 3.104], [4.061, 1.627, 3.786], [2.684, 0.985, 0.028], [6.835, 0.692, 2.854], [5.624, 4.704, 10.107], [0.674, 5.502, 9.239], [5.567, 3.583, 2.71]], "B": [[8.355, 5.926, 0.288], [5.117, 2.118, 1.072], [2.895, 9.306, 9.067], [1.623, 0.335, 2.724], [10.286, 9.307, 3.284], [9.402, 9.57, 7.719], [9.955, 7.263, 4.699], [7.188, 2.605, 4.615], [2.439, 7.033, 8.221], [5.705, 8.662, 2.623], [8.821, 7.528, 9.53], [0.982, 5.581, 3.88], [9.041, 6.107, 2.78], [0.933, 10.198, 6.305], [0.285, 3.369, 3.665]], "N": [[1.998, 4.178, 8.438], [4.284, 3.44, 4.06], [5.945, 0.572, 7.773], [3.096, 0.034, 9.082], [2.798, 8.002, 9.271], [2.297, 6.096, 3.873], [8.807, 0.314, 7.596], [5.49, 3.475, 0.888], [1.048, 4.135, 4.412], [6.681, 9.503, 2.354], [9.705, 9.112, 2.002], [8.749, 5.335, 1.616], [1.068, 6.742, 7.951], [6.011, 6.467, 5.504], [7.796, 2.663, 8.356], [5.313, 1.575, 2.426], [5.105, 7.542, 3.005], [10.163, 6.225, 3.646], [0.113, 9.309, 7.048], [6.865, 3.494, 5.692], [9.102, 8.258, 8.366], [7.737, 7.518, 0.03]], "O": [[7.408, 3.074, 3.303], [10.276, 3.97, 9.478], [1.642, 2.312, 10.424], [7.552, 4.938, 10.06], [7.375, 0.633, 10.011], [4.521, 0.333, 5.082], [8.276, 1.075, 1.966], [3.784, 4.449, 6.233], [0.7, 10.268, 3.483], [4.369, 8.575, 6.423], [10.066, 2.881, 2.803], [5.487, 9.143, 10.017], [8.647, 2.826, 0.287], [7.866, 7.072, 3.117], [3.486, 6.3, 7.83], [4.471, 1.285, 0.122], [9.896, 0.381, 10.524], [9.274, 2.702, 6.141], [1.529, 6.04, 0.109], [0.656, 8.593, 10.459], [9.956, 8.592, 4.397], [5.322, 6.408, 10.359], [2.268, 10.024, 6.241], [7.021, 1.186, 4.673], [9.507, 6.345, 9.877], [0.376, 1.871, 8.148], [9.844, 6.887, 5.988], [2.671, 7.996, 1.524], [6.057, 5.12, 3.422], [1.556, 0.058, 1.3], [3.074, 8.962, 4.028], [8.611, 4.803, 7.741], [6.75, 9.08, 5.825], [6.229, 7.535, 8.078], [2.499, 1.231, 3.145], [4.841, 4.197, 8.633], [0.376, 0.804, 5.835]], "Si": [[1.082, 2.971, 9.079], [8.557, 1.184, 0.411], [10.41, 7.655, 7.329], [8.052, 3.543, 6.875], [0.125, 9.791, 0.792], [6.063, 7.678, 9.714], [1.945, 7.569, 0.186], [9.955, 1.461, 6.933], [5.89, 7.856, 6.504], [3.499, 4.665, 7.866], [6.317, 6.632, 3.841], [7.432, 1.006, 8.387], [8.585, 3.88, 9.243], [3.538, 9.542, 5.417]]}}, "notes_on_the_results": {"known_limit": "Over the 6 cells of amorphous B₃₅Si₃₃Al₃₂ oxynitride with 38% N, 7 of the 90 B atoms have only two neighbours. The learned potential's fast quench often leaves such atoms, so boron's coordination here, and the properties that depend on it, needn't be a real glass's."}, "run_times": ["melt and quench on the learned potential PET-MAD-S 1.6 (with VASP's single points, to correct its pressure), 6 runs (101 to 103 atoms): 6,675 to 7,029 s each on 4 vCPUs (AMD EPYC).", "r²SCAN+rVV10 relaxation in VASP, 6 runs (101 to 103 atoms): 167 to 376 s each on 16 vCPUs (AMD EPYC, Intel Xeon).", "r²SCAN response to a field in VASP, 4 runs (101 to 103 atoms): 424 to 945 s each on 16 vCPUs (AMD EPYC, Intel Xeon).", "r²SCAN+rVV10 force constants in VASP, 4 runs (101 to 103 atoms): 546 to 2,680 s each on 16 vCPUs (AMD EPYC).", "r²SCAN+rVV10 elastic constants in VASP, 6 runs (101 to 103 atoms): 547 to 802 s each on 16 vCPUs (AMD EPYC, Intel Xeon).", "HSE06 levels in VASP, 4 runs (101 to 103 atoms): 81 to 125 s each on 16 vCPUs (AMD EPYC).", "r²SCAN optical spectrum in VASP, 4 runs (101 to 103 atoms): 301 to 633 s each on 16 vCPUs (AMD EPYC, Intel Xeon)."]}